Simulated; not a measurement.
{"formula": "Ca2ScMoO6", "space_group": "P2_1/c", "property": "magnetic ordering temperature, exchange couplings and magnons", "method": {"name": "r²SCAN+U (U = 2.7 eV on Mo) fit to collinear orders' energies, with a classical Monte Carlo", "program": "The DFT code and UppASD 6.0.2", "known_error": "On oxides and fluorides with a U it was mostly too low, and came within a quarter of the measured ordering temperature for 7 of 9 in our first test but only 1 of 11 in a second, where it gave 0.1 to 2 times the measured one, and it was far too high for a ferromagnetic iodide."}, "notes": ["These values belong to the calculated collinear order, which may well not be the real one, and another order would have others.", "The couplings are from the energies of collinear orders, with the relaxed crystal held. 17 runs were made, in cells of up to 40 atoms. The k-meshes have 36 to 72 points.", "The Curie–Weiss temperature is much rougher than an ordering temperature, and can have the wrong sign where couplings compete.", "A coupling's neighbours are the number of such pairs that an atom of its first site has, on average.", "With the same couplings, quantum spins S would have mean-field and Curie–Weiss temperatures (S + 1)/S times as large as these classical ones.", "With a U the couplings and magnons may still be too strong. Classical spins order too low, which can hide that in the temperature.", "The remaining notes are on the crystal's structure and ground state.", "The gap in r²SCAN+U may be too narrow, but a U on Mo or W can also open a gap in a crystal that is really a metal.", "r²SCAN+U can choose the wrong magnetic order, or give one to a crystal that really has none.", "A U can give moments to a compound with one d electron that really has none, as it does the metal SrVO₃, and VO₂, whose ions really pair."], "caution": "Some of these results are doubtful; see the notes after them.", "structure": {"cell": {"a": 5.444, "b": 5.632, "c": 9.607, "beta": 125.09}, "sites": [["Ca", "4e", 0.2431, 0.0535, 0.7518], ["Sc", "2a", 0, 0, 0], ["Mo", "2d", 0.5, 0, 0.5], ["O", "4e", 0.1685, 0.1877, 0.455], ["O", "4e", 0.2554, 0.7047, 0.4485], ["O", "4e", 0.3497, 0.0333, 0.2554]], "relaxed_in": "r²SCAN+U (U = 2.7 eV on Mo)", "starting_structure": "a calculated one from the Alexandria database"}, "values": {"curie_temperature_K": 12, "mean_field_temperature_K": 20, "curie_weiss_temperature_K": 20, "model_keeps_the_order": true, "magnon_bandwidth_meV": 30, "spin_wave_stiffness_meV_Å2": 25, "exchange_stiffness_pJ_per_m": 0.08, "mean_spins_with_what_they_induce_μB": {"Mo": 1.0}, "chief_couplings": [{"pair": "Mo–Mo", "distance_Å": 5.53, "neighbours": 4, "J_meV": 1.07}, {"pair": "Mo–Mo", "distance_Å": 5.57, "neighbours": 4, "J_meV": 0.84}, {"pair": "Mo–Mo", "distance_Å": 7.83, "neighbours": 2, "J_meV": -0.64}, {"pair": "Mo–Mo", "distance_Å": 7.86, "neighbours": 2, "J_meV": -0.59}]}, "ground_state": {"method": "r²SCAN+U", "program": "dft", "energy_above_hull_meV_per_atom": 0, "magnetic_order": "ferromagnetic", "kind_of_order_is_decided_in_this_method": false}, "notes_on_the_results": {"notes": ["They are fitted to E = −Σ J e·e over pairs of unit vectors, so a positive J favours parallel spins. There are 6 couplings, out to 7.9 Å, which take in those of longer bonds. Of the couplings, 2 are too small to tell from none, and taken as none. The fit misses the energies by 0.06 meV per spin, where those energies span 7.7 meV per spin.", "All of one atom's couplings add up to: Mo +5.17 meV.", "In the model this order is stable against every small turn, so no spiral, canting or other order lies lower.", "Couplings that oppose this order cancel 32% of those that favour it. The Monte Carlo's figure is sensitive to errors in that share.", "The magnons are from linear spin-wave theory without anisotropy. Their stiffness is the geometric mean of three principal values that run from 16 to 48 meV Å².", "The remaining notes are on the crystal's structure and ground state.", "The magnetic order is undecided, since the lowest states are too close to rank with confidence.", "The gap depends on the order: in r²SCAN+U and on the same k-points, another state, with opposed spins and no net moment, has a gap that is 0.37 eV wider."]}, "run_times": {"this_property": ["r²SCAN+U single point, 17 runs (spin-polarised): from 16 s (20 atoms, 72 k-points) to 63 s (40 atoms, 54 k-points) on 16 vCPUs (AMD EPYC), summing to 10 min.", "UppASD, classical Heisenberg Monte Carlo temperature scan with the model's ground state and spin waves (2 spins and 12 couplings per cell, supercells of some thousands of spins): 38 s on 16 vCPUs (Intel Xeon).", "Together these used 2.9 vCPU-hours."]}}